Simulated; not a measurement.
{"formula": "MgMn2O4", "space_group": "I4_1/a", "property": "lattice thermal conductivity", "of": {"temperature_K": 300}, "method": {"name": "the phonons' Boltzmann equation with three-phonon, four-phonon and isotope scattering but none by spins, and wave-like tunnelling between branches, on forces from r²SCAN+U", "program": "The DFT code, phono3py 4.13 and FourPhonon 1.3, with our own scripts for the force constants", "known_error": "In our test of r²SCAN near 300 K on 44 crystals that are bonded in three dimensions, it lay typically 13% above single crystals' measured values and 50% above polycrystals', and one in ten was off by a factor of 2. None of those was a metal or a magnet, or held hydrogen."}, "notes": ["The conductivity is a mean over directions, for the perfect lattice as it is at 0 K, whether or not that survives to this temperature.", "The force constants were fitted to the forces in 100 randomly displaced supercells, with Born charges found by perturbation theory with PBEsol+U, on the crystal as relaxed in that, with a U of 3.9 eV on Mn.", "The forces are those of the antiferromagnetic state that was calculated, at 0 K. Heat that the spins carry is left out, and so is their scattering of phonons. That scattering would lower the lattice's part, above all where the spins are disordered. In our test at 300 K, MnF₂, MnO and MnTe, and NiO and Fe₂O₃ with a U, came out at 0.7 to 1.4 times their measured conductivities, but Cr₂O₃ at 3.4 times.", "The strongest bonds set the cubic forces' share, which says little of a loosely held atom.", "The carriers' medians are weighted by the heat that each mode carries, and that of the free path needn't be the product of the other two. These medians follow whichever modes still carry the heat, so more scattering can raise them.", "Branches are counted from the lowest at each wavevector.", "The phonons' mesh has 490 wavevectors, and a listed mode's share of the heat is that of all its equivalent wavevectors together. The modes nearest Γ also stand for the longer waves that the mesh misses, so their shares, and those of the lowest frequencies, depend on the mesh.", "Tunnelling between branches is in the conductivity, and is left out of the shares of the heat and of the medians.", "The crystal is taken as perfectly ordered, and any mixing of its elements on one kind of site, as in a solid solution, would usually lower the conductivity, and greatly if their masses differ widely.", "The heat capacity and the diffusivity too are the vibrations' alone.", "Wavevectors q are in the reciprocal axes of the conventional cell.", "The remaining notes are on the crystal's structure and ground state.", "In our tests on oxides, the gap in r²SCAN with a U missed measured ones by 0.5 eV on average, and was about as often too wide as too narrow.", "r²SCAN+U can choose the wrong magnetic order, or give one to a crystal that really has none."], "caution": "The crystal's structure or ground state is in some doubt; see the notes after the results.", "values": {"conductivity_W_per_m_K": 16, "conductivity_by_axis_W_per_m_K": {"a": 15, "b": 15, "c": 17}, "isotopically_pure_conductivity_W_per_m_K": 16, "conductivity_in_100_nm_grains_W_per_m_K": 8.8, "conductivity_by_axis_within_one_100_nm_grain_W_per_m_K": {"a": 8.4, "b": 8.4, "c": 9.6}, "frequency_below_which_heat_is_carried_in_100_nm_grains_cm-1": {"50%": 105, "90%": 290}, "percent_of_heat_by_the_lowest_three_branches_in_100_nm_grains": 75, "lattice_thermal_diffusivity_mm2_per_s": 5.5, "isochoric_heat_capacity_MJ_per_m3_K": 2.88, "heat_carriers": {"median_free_path_nm": 75, "median_speed_km_per_s": 4.0, "median_lifetime_ps": 15, "percent_of_heat_capacity_that_carries_half_the_heat": 0.89}, "frequency_below_which_heat_is_carried_cm-1": {"50%": 80, "90%": 200}, "percent_of_heat_by_frequency_cm-1": {"0 to 50": 24, "50 to 100": 38, "100 to 150": 24, "150 to 200": 5, "200 to 250": 3, "250 to 300": 2, "300 to 350": 2, "over 350": 3}, "percent_of_heat_by_branch": {"1": 25, "2": 41, "3": 20, "4": 2, "5": 1, "6": 1, "7 to 42": 10}, "modes_that_carry_the_most_heat": [{"branch": 2, "at": "q = (1/7, 0, 0)", "equivalent_wavevectors": 4, "frequency_cm-1": 35, "speed_km_per_s": 4.5, "lifetime_ps": 100, "percent_of_heat": 5.3}, {"branch": 3, "at": "q = (1/7, 0, 0)", "equivalent_wavevectors": 4, "frequency_cm-1": 58, "speed_km_per_s": 7.3, "lifetime_ps": 38, "percent_of_heat": 5.3}, {"branch": 3, "at": "q = (1/7, 0, 1/5)", "equivalent_wavevectors": 8, "frequency_cm-1": 88, "speed_km_per_s": 7.5, "lifetime_ps": 15, "percent_of_heat": 3.9}, {"branch": 1, "at": "q = (1/7, 1/7, 0)", "equivalent_wavevectors": 4, "frequency_cm-1": 46, "speed_km_per_s": 4.0, "lifetime_ps": 97, "percent_of_heat": 3.6}, {"branch": 2, "at": "q = (1/7, 1/7, 1/5)", "equivalent_wavevectors": 8, "frequency_cm-1": 59, "speed_km_per_s": 4.2, "lifetime_ps": 48, "percent_of_heat": 3.6}, {"branch": 1, "at": "q = (1/7, 0, 1/5)", "equivalent_wavevectors": 8, "frequency_cm-1": 38, "speed_km_per_s": 3.5, "lifetime_ps": 61, "percent_of_heat": 3.5}, {"branch": 2, "at": "q = (0, 0, 1/5)", "equivalent_wavevectors": 2, "frequency_cm-1": 37, "speed_km_per_s": 4.5, "lifetime_ps": 92, "percent_of_heat": 2.6}, {"branch": 1, "at": "q = (0, 0, 1/5)", "equivalent_wavevectors": 2, "frequency_cm-1": 37, "speed_km_per_s": 4.5, "lifetime_ps": 92, "percent_of_heat": 2.6}], "heat_capacity_weighted_anharmonic_linewidth_percent_of_frequency": 1.2, "cubic_forces_at_classical_thermal_displacements_percent_of_harmonic": 15, "four_phonon_percent_of_heat_carrying_phonons_scattering": 3, "tunnelling_percent_of_conductivity": 3}, "structure": {"origin_choice": 2, "cell": {"a": 6.098, "c": 8.138}, "sites": [["Mg", "4a", 0, 0.25, 0.125], ["Mn", "8d", 0, 0, 0.5], ["O", "16f", 0.0294, 0.0146, 0.7343]], "relaxed_in": "r²SCAN+U (U = 1.7 eV on Mn)", "starting_structure": "a calculated one from the Materials Project"}, "ground_state": {"method": "r²SCAN+U", "program": "dft", "energy_above_hull_meV_per_atom": 18, "magnetic_order": "antiferromagnetic"}, "notes_on_the_results": {"notes": ["The conductivity would be 3% higher without four-phonon scattering, and unchanged in the relaxation-time approximation.", "Our own correction for the longest sound waves, which phono3py's mesh samples poorly, gives 15% of the conductivity.", "The grains' walls are taken to scatter every phonon. The conductivity in grains includes 0.51 W/(m K) of tunnelling, which was calculated again with the walls' scattering added to the modes' widths. The values by axis within one grain include tunnelling.", "Tunnelling isn't calculated again for the mean values without four-phonon scattering and with one isotope of each element, but is held at 0.51 W/(m K).", "By the fitted force constants, the lowest optical mode at Γ is 150 cm⁻¹, moving the atoms mostly perpendicular to c, with 86% of its kinetic energy on Mn and 14% on O; and the lowest mode of the waves that double the cell, at q = (1/2, 0, 1/2), is 93 cm⁻¹, moving the atoms mostly perpendicular to c, with 64% of its kinetic energy on Mn and 30% on O. A mode can be low because its atoms are heavy, so these shares needn't show which atom is held most loosely.", "A separate calculation of its harmonic spectrum, by frozen waves, found no imaginary mode at its own wavevectors.", "The remaining notes are on the crystal's structure and ground state.", "The crystal lies 18 meV per atom above another structure of this formula, a measured one (COD 1528844) in space group I4_1/amd.", "In rougher runs, whose k-points may differ, another magnetic order lies only 0.8 meV per Mn below the one that is given, and has a gap in r²SCAN+U that is about 0.4 eV wider."]}, "run_times": {"this_property": ["Drawing of randomly displaced supercells: 1 s on 4 vCPUs (AMD EPYC).", "r²SCAN+U single point, 104 runs (spin-polarised): from 19 s (42 atoms, 12 k-points) to 1.7 min (70 atoms, 16 k-points) on 16 vCPUs (Intel Xeon), summing to 79 min.", "PBEsol+U single point, 4 runs (14 atoms, spin-polarised): from 10 s (45 k-points, light settings) to 18 s (4×4×4 k-mesh) on 4 vCPUs (Intel Xeon), summing to 56 s.", "PBEsol+U single point (14 atoms, 288 k-points, spin-polarised): 18 s on 16 vCPUs (Intel Xeon).", "PBEsol+U search for the lowest filling of the orbitals, 2 runs (14 atoms, 16 k-points, spin-polarised, light settings): 10 s each on 4 vCPUs (Intel Xeon).", "PBEsol+U relaxation (14 atoms, 4×4×4 k-mesh, spin-polarised, 6 steps): 13 s on 16 vCPUs (Intel Xeon).", "PBEsol+U single point with band energies, 4 runs (14 atoms, 288 k-points, spin-polarised): from 11 s (bands at 65 k-points) to 22 s (bands at 15 k-points) on 16 vCPUs (Intel Xeon), summing to 66 s.", "PBEsol+U DFPT permittivity and Born charges with their ground state (14 atoms, 144 k-points, further k-points of its own for the field's response, spin-polarised): 34 s on 16 vCPUs (Intel Xeon).", "phono3py and FourPhonon, phonon Boltzmann transport with three-phonon scattering and randomly sampled four-phonon processes, after a fit of force constants to given forces (14 atoms, 490 three-phonon q-points): 4.5 min on 16 vCPUs (Intel Xeon).", "Together these used 23 vCPU-hours."]}}